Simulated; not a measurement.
{"formula": "KUSi2O7", "space_group": "P4/mbm", "property": "Bader charges", "method": {"name": "r²SCAN+U (U = 1 eV on uranium), with Bader's analysis of the density", "program": "our DFT code", "known_error": "In our tests on over 100 crystals, our DFT code's and VASP's mean charges of an element differed by 0.01 e in the median, and by about 0.3 e at most, in perchlorates, where our DFT code's match a calculation with all the electrons."}, "notes": ["Sites are numbered by element in the order of the structure's list, and are given only where an element's atoms differ by 0.05 e or more.", "A Bader charge is not an oxidation state: in a salt it's usually smaller, and in an alloy it also counts how the atoms share the space.", "Our own script averages the atoms' charges, and gives any maximum of the density on a bond between two like atoms of a non-metal or metalloid to those atoms.", "The values leave out spin–orbit coupling.", "The remaining notes are on the crystal's structure and ground state.", "The ground state's moments on uranium are the spins alone, without the orbital moments that spin–orbit coupling brings. The real moments on uranium, and their order, may be quite different, or they may vanish.", "In our tests on UO₂, CeO₂ and CeF₃, the gap in r²SCAN+U was about 1 to 3 eV too narrow (against the measured gaps in Chen and Kaltsoyannis, J. Phys. Chem. C 126, 11426, 2022; Lukens et al., Chemical Science, 2023; and Itoh et al., Journal of Luminescence, 2009).", "With spin–orbit coupling a gap in r²SCAN+U is usually too narrow, so it needn't be nearer the real one than the gap without.", "r²SCAN+U can choose the wrong magnetic order, or give one to a crystal that really has none."], "caution": "The crystal's structure or ground state is in some doubt; see the notes after the results.", "values": {"mean_charges_e": {"K": 0.9, "U": 2.98, "Si": 3.34, "O": -1.51}, "charges_of_unlike_sites_e": {"O1": -1.14, "O2": -1.13, "O3": -1.7, "O4": -1.7, "O5": -1.5}, "mean_basin_volumes_Å3": {"K": 20.7, "U": 15.6, "Si": 2.8, "O": 18.0}}, "structure": {"cell": {"a": 9.192, "c": 8.293}, "sites": [["K", "4g", 0.1801, 0.6801, 0], ["U", "4e", 0, 0, 0.2503], ["Si", "8k", 0.3804, 0.8804, 0.3054], ["O", "2a", 0, 0, 0], ["O", "2b", 0, 0, 0.5], ["O", "4f", 0, 0.5, 0.243], ["O", "4h", 0.3785, 0.8785, 0.5], ["O", "16l", 0.0728, 0.2249, 0.2319]], "relaxed_in": "r²SCAN+U (U = 1 eV on uranium)", "starting_structure": "a measured one from the Crystallography Open Database"}, "ground_state": {"method": "r²SCAN+U", "program": "our DFT code", "energy_above_hull_meV_per_atom": 0, "magnetic_order": "antiferromagnetic"}, "notes_on_the_results": {"notes": ["The basins leave out 4% of the cell, where the density is under 0.001 electrons per bohr³.", "The remaining notes are on the crystal's structure and ground state.", "The ground state's band edges weren't searched for again with spin–orbit coupling, so its gap with that may be too wide."]}, "run_times": {"this_property": ["Our DFT code, r²SCAN+U single point with Bader charges (44 atoms, 54 k-points, spin-polarised): 2.1 min on 16 vCPUs (Intel Xeon)."]}}